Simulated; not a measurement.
{"formula": "Zr3Pd3Sb4", "space_group": "I-43d", "property": "band gap", "method": {"name": "HSE06, without phonons or spin–orbit coupling, but for the values that name the coupling", "program": "dft", "known_error": "In our tests on nine compounds of Pd, Pt or Ir without moments, none an oxide, fluoride or chloride, HSE06 missed the measured gap by 0.3 eV on average, either way."}, "notes": ["HSE06's band edges were sought on its k-mesh, at points where the ground state's bands lie at or near their edges, and where its own levels pointed to a narrower gap. So a place that symmetry doesn't fix is usually taken from those bands, and is only rough.", "The change that spin–orbit coupling makes to the gap is from HSE06 made self-consistent with it.", "Coordinates of k are in the reciprocal axes of the conventional cell."], "values": {"band_gap_eV": 0.83, "gap_type": "indirect", "valence_top_at": "near k = (0.47, 0.01, 0)", "conduction_bottom_at": "Γ", "least_direct_gap_eV": 1.12, "least_direct_gap_at": "near k = (0.31, 0, 0)", "band_gap_with_spin_orbit_eV": 0.75, "least_direct_gap_with_spin_orbit_eV": 1.03}, "structure": {"cell": {"a": 9.419}, "sites": [["Zr", "12a", 0.375, 0, 0.25], ["Pd", "12b", 0.875, 0, 0.25], ["Sb", "16c", 0.089, 0.089, 0.089]], "relaxed_in": "r²SCAN", "starting_structure": "a calculated one from the Alexandria database"}, "ground_state": {"method": "r²SCAN", "program": "dft", "energy_above_hull_meV_per_atom": 58, "band_gap_eV": 0.69, "band_gap_with_spin_orbit_eV": 0.63, "magnetic_order": "none"}, "run_times": {"this_property": ["HSE06 single point with band energies, 2 runs (20 atoms, bands at 2 k-points): 21 s (2×2×2 k-mesh) and 57 s (32 k-points) on 16 vCPUs (AMD EPYC).", "HSE06+SOC single point with band energies (20 atoms, 2×2×2 k-mesh, bands at 2 k-points): 1.9 min on 32 vCPUs (AMD EPYC).", "Together these used 82 vCPU-minutes."]}}